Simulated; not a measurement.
{"formula": "MoCo2B4", "space_group": "Immm", "property": "phonon-limited electrical resistivity", "method": {"name": "Harmonic phonons and their coupling to the electrons by linear response in r²SCAN, without spin–orbit coupling, and then the Boltzmann equation, whose result our own script scales to the converged plasma energy", "program": "dft", "known_error": "In our tests it gave 0.35 to 1.6 times the measured resistivities of 37 compounds, and typically 0.85 times."}, "notes": ["The mesh of phonons stands for a supercell 12 Å wide. The electrons' smearing of 0.4 eV, with which the phonons were calculated, can hide a weak charge-density wave. For the sums over the Fermi surface, the phonons and their coupling were interpolated onto a much denser mesh.", "The resistivity that is given without an axis is the inverse of the conductivity's mean over directions, the mean free path is a mean too, and the plasma energy a root mean square.", "In our tests on 20 superconductors, λ in r²SCAN was typically 1.5 times the value inferred from experiment.", "The remaining notes are on the crystal's structure and ground state.", "r²SCAN puts the magnetic metals Cr, Fe and Co too low in energy beside many of their compounds, so one that has been made can seem unstable, most of all where that element is among its competing phases."], "caution": "Some of these results are doubtful; see the notes after them.", "values": {"resistivity_300K_microohm_cm": 11, "resistivity_by_axis_300K_microohm_cm": {"a": 11, "b": 9.0, "c": 15}, "resistivity_rise_300K_percent_per_K": 0.45, "resistivity_77K_microohm_cm": 0.82, "resistivity_of_8nm_wire_along_best_of_three_axes_300K_microohm_cm": 20, "current_weighted_mean_free_path_300K_nm": 15, "drude_lifetime_300K_fs": 28, "electronic_thermal_conductivity_by_wiedemann_franz_300K_W_per_m_K": 65, "plasma_energy_eV": 4.0, "plasma_energy_by_axis_eV": {"a": 3.8, "b": 4.6, "c": 3.3}, "root_mean_square_fermi_speed_1e6_m_per_s": 0.44, "states_of_both_spins_at_fermi_level_per_eV_per_atom": 0.25, "electron_phonon_coupling_lambda": 0.18, "transport_electron_phonon_coupling": 0.19, "phonon_energy_below_which_half_of_the_transport_coupling_lies_meV": 29, "phonon_energy_below_which_half_of_the_resistivity_at_77K_lies_meV": 24}, "structure": {"cell": {"a": 3.013, "b": 3.045, "c": 12.366}, "sites": [["Mo", "2a", 0, 0, 0], ["Co", "4j", 0.5, 0, 0.1855], ["B", "4i", 0, 0, 0.425], ["B", "4j", 0.5, 0, 0.3477]], "relaxed_in": "r²SCAN", "starting_structure": "a calculated one from the Materials Project"}, "ground_state": {"method": "r²SCAN", "program": "dft", "energy_above_hull_meV_per_atom": 12, "magnetic_order": "none"}, "notes_on_the_results": {"notes": ["In μΩ cm, the resistivity is 1207 times the transport coupling, λ_tr, over the square of the plasma energy in eV, times 0.80 for how fully 300 K excites the phonons, and times 0.95 for the rest: the current favours the states that scatter least, and the bands change within kT of the Fermi level. The rise with temperature and the value at 77 K are by Ziman's formula, which at 77 K lay 10 to 80% above the full Boltzmann equation in our tests.", "The wire is a square one along b, the best of three directions at right angles, whose walls scatter every electron diffusely. Wires in other directions may differ: in our two tests on cubic metals, they gave up to 7% more in NiAl, and about twice as much in ReO₃.", "The mean free path isn't scaled to the converged plasma energy, and its convergence with the mesh for the Fermi surface wasn't checked. With an eighth of the points on the mesh for the Fermi surface, the resistivity comes out within 1%, and the wire's differs by 1%. The full mesh's density of states is within 3% of the converged one. The phonons' own mesh wasn't refined. The phonons were calculated directly at none of the wavevectors that would double the primitive cell, so an instability there could be missed."]}, "run_times": {"this_property": ["r²SCAN single point, 2 runs (7 atoms): 3 s (160 k-points) and 16 s (1,600 k-points) on 4 vCPUs (Intel Xeon).", "r²SCAN relaxation (7 atoms, 675 k-points, 4 steps): 10 s on 4 vCPUs (Intel Xeon).", "r²SCAN DFPT electron–phonon coupling with its ground state, Boltzmann resistivity and Eliashberg equations (7 atoms, 675 k-points, 25-point q-mesh, 12,800-point fine k- and q-mesh): 65 min on 60 vCPUs (Intel Xeon).", "Together these used 65 vCPU-hours."]}}